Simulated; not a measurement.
{"formula": "Cr3Ir", "space_group": "Pm-3n", "property": "relaxed structure and ground state", "method": {"name": "r²SCAN", "program": "VASP 6.6.1", "in_general": "The crystal is relaxed with density functional theory in VASP, a plane-wave PAW code, using r²SCAN, a meta-GGA functional, with spin. DFT starts from a learned potential's guess (PET-MAD or PET-OMat) where that lies near the starting structure, and from the starting structure too where the guess goes far. A few collinear magnetic orders are tried wherever a moment survives, and the relaxation keeps the starting symmetry unless such an order lowers it. All this is at 0 K, for perfectly ordered crystals, without zero-point energy, spin–orbit coupling, a Hubbard U or long-range dispersion forces. VASP gives the energies, forces and stresses, and our own optimiser moves the atoms and the cell, with the stress corrected for the finite cutoff.", "caveats": ["In our tests r²SCAN made most magnetic metals' net moments too large, a few by over half. A weak moment can be several times too large, and even a large one may not be real.", "r²SCAN puts the magnetic metals Cr, Fe and Co too low in energy beside many of their compounds, so one that has been made can seem unstable, most of all where that element is among its competing phases. In our tests, the formation energies of CoSb, Co₂P, Zr₂Co, HfCo₂, FeGe, FeSi and Cr₃Si lay about 0.1 to 0.2 eV per atom above measured ones, but those of Pt's alloys with Cr or Fe (CrPt₃, FePt, FePt₃ and Fe₃Pt) lay about as far below."]}, "notes": ["r²SCAN puts the magnetic metals Cr, Fe and Co too low in energy beside many of their compounds, so one that has been made can seem unstable, most of all where that element is among its competing phases. In our tests, the formation energies of CoSb, Co₂P, Zr₂Co, HfCo₂, FeGe, FeSi and Cr₃Si lay about 0.1 to 0.2 eV per atom above measured ones, but those of Pt's alloys with Cr or Fe (CrPt₃, FePt, FePt₃ and Fe₃Pt) lay about as far below.", "In our tests r²SCAN made most magnetic metals' net moments too large, a few by over half. A weak moment can be several times too large, and even a large one may not be real."], "structure": {"cell": {"a": 4.714}, "sites": [["Cr", "6c", 0.25, 0, 0.5], ["Ir", "2a", 0, 0, 0]], "relaxed_in": "r²SCAN", "starting_structure": "a measured one from the Crystallography Open Database", "before_relaxation": {"space_group": "Pm-3n", "cell": {"a": 4.685}, "sites": [["Cr", "6c", 0.25, 0, 0.5], ["Ir", "2a", 0, 0, 0]]}}, "values": {"volume_Å3_per_atom": 13.1, "density_g_per_cm3": 11.04, "formation_energy_eV_per_atom": -0.039, "cohesive_energy_eV_per_atom": 4.42, "band_gap_eV": 0.0, "magnetic_order": "antiferromagnetic", "net_spin_moment_μB_per_formula_unit": 0.0, "largest_atomic_spin_moment_μB": 2.02}, "measured": ["Measured at an unlisted temperature: a = 4.685 Å (Flükiger et al., Journal of Physics and Chemistry of Solids 32, 459, 1971; COD 1524369). The relaxed volume is 1.9% larger."], "notes_on_the_results": {"notes": ["Relaxed Cr₃Ir: space group Pm-3n, 8 atoms in the primitive cell, 13.10 Å³ per atom, 11.04 g/cm³", "Neighbours: Cr has 10 Cr (2 at 2.36 and 8 at 2.89 Å) and 4 Ir at 2.64 Å. Ir has 12 Cr at 2.64 Å [icosahedron].", "Formation energy: −0.039 eV per atom, from antiferromagnetic bcc Cr (space group Im-3m) and fcc Ir (space group Fm-3m).", "Magnetism: antiferromagnetic, with no net moment. Spins are opposed in all of the Cr–Cr pairs at 2.36 Å and in half at 2.89 Å. The spins form alternating (111) layers, 1.4 Å apart. The moments within atomic spheres, whose radii are about 0.4 of each atom's shortest bond and so grow with it, are Cr ±2.02 μB.", "This is the lowest state found from 32 collinear starts. On one structure close to the final one, rougher runs with fewer k-points give the states these energies in meV per Cr, by the share of Cr–Cr pairs that are opposed: this order (all at 2.36 Å and half at 2.89 Å), −246; 2/3 at 2.36 Å and 1/3 at 2.89 Å, −184; half at 2.36 Å and half at 2.89 Å, −135; none at 2.36 Å and 2/3 at 2.89 Å (1.3 μB on Cr), −45; parallel (0.9 μB on Cr), 0. With each relaxed and with the full k-points, this state lies 230 meV per Cr below parallel spins.", "This order strains the crystal by up to 1.1%, which is averaged out in the structure above.", "Band gap (r²SCAN): none, so it is a metal. The density of states at the Fermi level, averaged over about 0.1 eV, is 0.93 per eV per atom."]}, "run_times": {"this_calculation": ["VASP, r²SCAN single point, 31 runs (8 atoms): from 80 s (54 k-points, spin-polarised, light settings) to 46 min (500 k-points, spin-polarised) on 4 vCPUs, summing to 3.8 h.", "VASP, r²SCAN single point, 9 runs (spin-polarised): from 4.4 min (8 atoms, 256 k-points, light settings) to 17 min (16 atoms, 6×6×6 k-mesh) on 16 vCPUs, summing to 79 min.", "The learned potential PET-OMat, finite-difference Hessian to precondition DFT's relaxation, 9 runs: from 7 s (8 atoms) to 10 s (16 atoms) on 4 vCPUs, summing to 74 s.", "VASP, r²SCAN relaxation, 8 runs (spin-polarised): from 2.6 min (8 atoms, 256 k-points, 2 steps) to 77 min (16 atoms, 175 k-points, 4 steps) on 16 vCPUs, summing to 3.2 h.", "VASP, r²SCAN relaxation (16 atoms, 5×5×5 k-mesh, spin-polarised, 5 steps): 34 min on 32 vCPUs (AMD EPYC).", "VASP, r²SCAN single point with band energies (8 atoms, 500 k-points, bands at 125 k-points, spin-polarised): 8.1 min on 16 vCPUs (AMD EPYC).", "Together these used 107 vCPU-hours."]}}